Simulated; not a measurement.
{"material": "amorphous Si₉₁Al₉ oxynitride with 81% N", "family": "silicate glasses and oxynitrides", "design": {"base": "Si", "second": "Al", "second_percent": 9, "third": null, "third_percent": 0, "fourth": null, "fourth_percent": 0, "nitrogen": 81}, "nominal_atomic_percent": {"Al": 3.76, "N": 47.13, "O": 11.06, "Si": 38.05}, "method": "One cell of this glass, which learned potentials quenched from the melt and DFT then relaxed. One cell's values scatter about the glass's. Springs kept the hot anions from pairing. So fast a quench leaves more disorder than a real glass has, and the composition may really crystallise or unmix. VASP then calculated the cells in r²SCAN+rVV10 at one k-point, without spin. A cell counts as relaxed if no force is over 0.15 eV/Å. A learned potential proposes how the ions follow a strain or a field, and directions in which it slides are pinned. That can leave one cell's modulus a fifth too high. The moduli are Voigt's averages, an upper bound. Neighbours are counted within 1.32 times the cation's usual distance to its three nearest anions, and their means are over the cations. The mean bond length averages each kind of bond's median. The formation energy is from the elements' crystals and molecules, whose runs had their own cutoff and k-meshes, with no correction. The electrons' responses are plain r²SCAN's. The spectrum is of independent electrons on a finer mesh, with the empty bands raised by HSE06's shift. Tauc's line is fitted where α is 30,000 to 200,000 per cm, and no gap is given where it ends well below the cells' lowest transitions. The index is at 633 nm, from ε∞ in a finite field, with that spectrum's dispersion.", "check_against_measurements": {"summary": "Against measurements on dense films and bulk glasses of oxides and oxynitrides, this method's mean error, and its root-mean-square error in a change, were: density 1% low and 5% (45 cases); Young's modulus 18% low and 21% (29 cases); index 1% high and 3% (34 cases); dielectric constant κ 3% low and 37% (76 cases); Tauc gap 13% low and 23% (31 cases, and 1 with no value). Over amorphous materials of all sorts, they were 1% high and 2% for 50 bond lengths, and 1% high and 13% for 53 coordination numbers. No formation energy or thermal conductivity was compared.", "properties": {"density": {"bar": "met", "least_change_taken_as_resolved": "12%"}, "Young's modulus": {"bar": "missed, with an error in a change of 21% (23% among films), against a bar of 11% and 64% for predicting no change", "least_change_taken_as_resolved": "26%"}, "refractive index": {"bar": "missed, with an error in a change of 4.1% among films, against a bar of 3.5% and 19% for predicting no change", "least_change_taken_as_resolved": "7%"}, "dielectric constant κ": {"bar": "missed, with an error in a change of 37% (45% among films), against a bar of 15% and 90% for predicting no change", "least_change_taken_as_resolved": "57%"}, "Tauc gap": {"bar": "missed, with an error in a change of 23%, against a bar of 9% and 39% for predicting no change", "least_change_taken_as_resolved": "26%"}, "mean bond length": {"bar": "missed, with an error in a change of 2.7% among films, against a bar of 2% and 22% for predicting no change", "least_change_taken_as_resolved": "4%"}, "mean coordination number": {"bar": "missed, with an error in a change of 13% (15% among films), against a bar of 10% and 69% for predicting no change", "least_change_taken_as_resolved": "17%"}}}, "atoms_in_the_cell": {"Al": 4, "N": 46, "O": 11, "Si": 37}, "density_g_per_cm3": 3.032, "youngs_modulus_gpa": 232.328, "mean_coordination": 4.049, "mean_bond_length_angstrom": 1.745, "formation_energy_ev_per_atom": -1.403, "bulk_modulus_gpa": 153.018, "shear_modulus_gpa": 93.158, "failures": [], "structure_from_the_learned_potential": {"cubic_cell_side_angstrom": 10.26, "positions_angstrom": {"Al": [[9.769, 2.104, 0.896], [5.34, 5.562, 1.786], [1.994, 3.451, 7.374], [8.105, 0.046, 4.996]], "N": [[7.907, 3.092, 1.989], [1.03, 5.02, 8.271], [2.694, 8.443, 4.162], [3.693, 3.892, 8.592], [3.107, 6.804, 8.738], [9.106, 6.108, 6.073], [0.557, 3.735, 0.922], [7.009, 9.086, 1.824], [6.813, 2.536, 9.654], [4.213, 6.779, 2.568], [7.175, 6.085, 1.646], [7.337, 7.572, 9.724], [1.578, 0.926, 4.629], [5.2, 5.118, 6.447], [3.108, 9.884, 6.447], [4.178, 1.876, 3.718], [9.439, 2.3, 9.402], [8.27, 3.984, 7.528], [4.959, 7.753, 5.227], [2.631, 5.361, 0.629], [10.116, 0.144, 7.942], [1.892, 3.369, 3.395], [9.23, 8.129, 1.819], [1.61, 6.073, 3.407], [5.312, 5.592, 10.146], [2.438, 9.414, 8.941], [8.368, 8.985, 6.355], [3.221, 3.028, 6.077], [5.632, 1.23, 1.443], [5.054, 8.533, 7.908], [0.42, 7.7, 7.802], [7.67, 3.737, 4.952], [8.267, 4.794, 10.165], [1.995, 1.802, 8.575], [3.219, 2.477, 0.961], [4.842, 9.592, 3.101], [9.292, 5.069, 3.206], [0.586, 8.369, 5.266], [0.78, 1.333, 1.929], [6.994, 1.208, 3.981], [5.938, 2.518, 7.086], [4.382, 1.178, 8.796], [0.311, 2.864, 6.95], [7.049, 0.025, 8.568], [4.944, 8.921, 0.083], [9.328, 10.112, 3.621]], "O": [[5.542, 0.002, 5.631], [2.217, 6.437, 6.152], [6.923, 6.226, 4.452], [0.171, 9.069, 10.153], [9.556, 2.337, 3.992], [5.196, 3.894, 2.237], [0.147, 6.376, 0.282], [8.41, 0.801, 1.139], [0.573, 4.577, 5.365], [1.896, 7.863, 1.46], [8.169, 1.31, 6.455]], "Si": [[9.631, 7.775, 6.342], [0.247, 1.8, 8.22], [3.376, 2.398, 9.516], [4.254, 8.108, 3.662], [0.728, 4.642, 3.765], [2.729, 2.333, 4.577], [6.035, 1.503, 8.497], [1.714, 2.775, 1.784], [5.676, 6.275, 5.491], [7.968, 2.589, 3.7], [1.708, 7.172, 4.733], [9.902, 4.471, 6.816], [8.442, 10.234, 7.511], [6.947, 5.912, 10.046], [1.912, 9.595, 5.172], [2.599, 6.471, 2.021], [4.668, 9.044, 6.331], [4.532, 2.435, 2.109], [0.367, 7.855, 0.925], [1.019, 5.047, 10.192], [3.008, 0.451, 7.993], [7.704, 7.686, 1.213], [7.466, 2.948, 6.454], [8.238, 3.436, 9.127], [3.768, 5.408, 9.537], [8.324, 5.369, 4.694], [8.398, 4.762, 1.709], [1.714, 6.558, 7.713], [6.253, 8.817, 9.11], [8.576, 9.701, 2.194], [5.455, 9.739, 1.528], [0.748, 9.124, 8.66], [0.255, 1.073, 3.528], [5.368, 0.672, 4.113], [4.604, 3.652, 6.917], [3.769, 8.365, 9.119], [7.097, 1.908, 0.959]]}}, "structure_relaxed_by_dft": {"cubic_cell_side_angstrom": 10.252, "positions_angstrom": {"Al": [[9.755, 2.099, 0.902], [5.336, 5.555, 1.789], [1.996, 3.442, 7.396], [8.088, 0.048, 5.0]], "N": [[7.901, 3.091, 1.98], [1.028, 5.012, 8.266], [2.697, 8.436, 4.16], [3.683, 3.89, 8.581], [3.104, 6.795, 8.726], [9.092, 6.108, 6.072], [0.559, 3.73, 0.918], [7.0, 9.084, 1.816], [6.807, 2.541, 9.642], [4.21, 6.781, 2.547], [7.17, 6.085, 1.641], [7.335, 7.566, 9.712], [1.576, 0.928, 4.629], [5.225, 5.124, 6.478], [3.114, 9.892, 6.432], [4.17, 1.872, 3.717], [9.438, 2.298, 9.401], [8.273, 3.984, 7.522], [4.954, 7.742, 5.222], [2.627, 5.365, 0.621], [10.113, 0.14, 7.928], [1.894, 3.37, 3.392], [9.221, 8.122, 1.829], [1.61, 6.069, 3.404], [5.312, 5.58, 10.135], [2.434, 9.399, 8.92], [8.356, 8.98, 6.351], [3.214, 3.039, 6.075], [5.622, 1.233, 1.447], [5.046, 8.541, 7.9], [0.412, 7.688, 7.804], [7.677, 3.732, 4.942], [8.264, 4.785, 10.162], [1.996, 1.794, 8.576], [3.217, 2.482, 0.962], [4.837, 9.589, 3.098], [9.287, 5.063, 3.193], [0.587, 8.364, 5.266], [0.779, 1.322, 1.923], [6.993, 1.208, 3.975], [5.93, 2.518, 7.076], [4.382, 1.177, 8.795], [0.314, 2.856, 6.947], [7.045, 0.031, 8.566], [4.94, 8.911, 0.081], [9.314, 10.094, 3.633]], "O": [[5.549, 10.243, 5.619], [2.203, 6.43, 6.147], [6.92, 6.212, 4.436], [0.166, 9.062, 10.149], [9.558, 2.334, 3.967], [5.206, 3.889, 2.24], [0.144, 6.372, 0.281], [8.398, 0.804, 1.147], [0.539, 4.568, 5.352], [1.89, 7.862, 1.458], [8.161, 1.311, 6.453]], "Si": [[9.62, 7.769, 6.343], [0.246, 1.793, 8.215], [3.379, 2.395, 9.511], [4.254, 8.102, 3.651], [0.726, 4.639, 3.758], [2.723, 2.335, 4.575], [6.032, 1.504, 8.488], [1.71, 2.766, 1.786], [5.678, 6.27, 5.487], [7.967, 2.586, 3.689], [1.706, 7.168, 4.728], [9.899, 4.46, 6.822], [8.435, 10.224, 7.51], [6.945, 5.905, 10.039], [1.91, 9.587, 5.167], [2.594, 6.467, 2.014], [4.662, 9.037, 6.322], [4.525, 2.435, 2.111], [0.358, 7.849, 0.931], [1.013, 5.043, 10.179], [3.013, 0.448, 7.988], [7.699, 7.686, 1.207], [7.457, 2.953, 6.447], [8.235, 3.434, 9.119], [3.77, 5.402, 9.529], [8.326, 5.363, 4.685], [8.389, 4.759, 1.704], [1.71, 6.555, 7.711], [6.252, 8.813, 9.101], [8.563, 9.694, 2.202], [5.445, 9.734, 1.525], [0.746, 9.115, 8.656], [0.257, 1.056, 3.524], [5.37, 0.675, 4.106], [4.6, 3.656, 6.908], [3.763, 8.353, 9.113], [7.079, 1.914, 0.957]]}}, "run_times": ["melt and quench on the learned potential PET-MAD-S 1.6 (with VASP's single points, to correct its pressure), 6 runs (98 to 103 atoms): 5,552 to 8,098 s each on 4 vCPUs (AMD EPYC).", "r²SCAN+rVV10 relaxation in VASP, 6 runs (98 to 103 atoms): 167 to 418 s each on 16 vCPUs (AMD EPYC, Intel Xeon).", "r²SCAN response to a field in VASP, 4 runs (98 to 103 atoms): 414 to 1,037 s each on 16 vCPUs (AMD EPYC, Intel Xeon).", "r²SCAN+rVV10 force constants in VASP, 4 runs (98 to 103 atoms): 406 to 541 s each on 16 vCPUs (AMD EPYC, Intel Xeon).", "r²SCAN+rVV10 elastic constants in VASP, 6 runs (98 to 103 atoms): 556 to 787 s each on 16 vCPUs (AMD EPYC, Intel Xeon).", "HSE06 levels in VASP, 4 runs (98 to 103 atoms): 55 to 114 s each on 16 vCPUs (AMD EPYC, Intel Xeon).", "r²SCAN optical spectrum in VASP, 4 runs (98 to 103 atoms): 273 to 479 s each on 16 vCPUs (AMD EPYC, Intel Xeon)."]}